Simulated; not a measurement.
{"formula": "Bi2Cu2O2TeS", "space_group": "P4mm", "property": "band gap under pressure", "method": {"name": "r²SCAN, from cells of slightly less and more volume with the shape and atoms relaxed, at 0 K", "program": "dft", "known_error": "In our tests of r²SCAN on nine mostly stiff crystals without moments, the gap's dE/d ln V was on average 1.0 eV from the measured one and its dE/dP 7 meV per GPa, though a soft crystal's error per GPa can be many times that."}, "notes": ["The remaining notes are on the crystal's structure and ground state.", "r²SCAN binds monovalent Cu in oxides too weakly against divalent Cu and the metal, by about 0.1 eV for each Cu atom in our test against measurement. So it makes Cu₂O unstable against CuO and Cu, though the real one is stable.", "The ground state's two gaps alone don't show whether spin–orbit coupling has inverted the bands.", "r²SCAN puts Cu's and Ag's filled d levels too high, so such a compound's gap is typically 0.6 to 1.1 eV too narrow, and can close.", "With spin–orbit coupling a gap in r²SCAN is usually too narrow, unless the bands are inverted, so it needn't be nearer the real one than the gap without."], "caution": "Some of these results are doubtful; see the notes after them.", "structure": {"cell": {"a": 3.95, "c": 9.153}, "sites": [["Bi", "1a", 0, 0, 0], ["Bi", "1b", 0.5, 0.5, 0.2714], ["Cu", "2c", 0.5, 0, 0.6741], ["O", "2c", 0.5, 0, 0.1291], ["Te", "1a", 0, 0, 0.4708], ["S", "1b", 0.5, 0.5, 0.8112]], "relaxed_in": "r²SCAN", "starting_structure": "a calculated one from the Open Quantum Materials Database"}, "values": {"gap_slope_with_pressure_meV_per_GPa": 43.3, "gap_slope_with_log_volume_eV": -3.4, "least_direct_gap_slope_with_log_volume_eV": -3.83, "hydrostatic_bulk_modulus_GPa": 78.5}, "ground_state": {"method": "r²SCAN", "program": "dft", "energy_above_hull_meV_per_atom": 20, "band_gap_eV": 0.28, "band_gap_with_spin_orbit_eV": 0.05, "magnetic_order": "none"}, "notes_on_the_results": {"notes": ["With 1% less and more volume (steps of 0.01 in ln V), and the shape and atoms relaxed, the pressure changes by +0.81 and −0.76 GPa, which is a bulk modulus of 78.5 GPa. Each 1% of volume changes a by 0.25% and c by 0.51%.", "The r²SCAN gap changes by +36 meV when squeezed and by −32 meV when stretched, so dE/d ln V is −3.40 eV and dE/dP is 43.3 meV per GPa.", "The least direct gap changes by +40 meV when squeezed and by −37 meV when stretched, so its dE/d ln V is −3.83 eV and its dE/dP is 48.8 meV per GPa.", "Spin–orbit coupling more than halves the gap in r²SCAN, so these values, which leave it out, may be far off."]}, "run_times": {"this_property": ["r²SCAN relaxation in a fixed cell, 5 runs (8 atoms, 256 k-points): from 17 s (1 step) to 50 s (5 steps) on 4 vCPUs (AMD EPYC), summing to 2.7 min.", "r²SCAN single point with band energies, 2 runs (8 atoms, bands at 104 k-points): 21 s (144 k-points) and 22 s (192 k-points) on 4 vCPUs (AMD EPYC).", "Together these used 14 vCPU-minutes."]}}